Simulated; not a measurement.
{"formula": "Y4SeS3", "space_group": "P6_3/mmc", "property": "plasma frequency and Fermi velocity", "method": {"name": "r²SCAN", "program": "The DFT code and BoltzTraP2 26.3.1", "known_error": "In our tests on 28 metals, its plasma frequencies missed the measured ones by 13% in the median and were mostly too high, most of all in the magnets Fe and FeSn, at 1.7 and 2.6 times the measured."}, "notes": ["BoltzTraP2 interpolated the bands from 832 irreducible k-points. The sums over the Fermi surface are at 300 K, without spin–orbit coupling. The plasma frequency is Drude's, unscreened. All electrons are taken to have one mean free path λ, which isn't calculated. Correlations that make electrons heavier are left out."], "values": {"plasma_frequency_eV": 3.07, "rms_fermi_velocity_1e5_m_per_s": 4.61, "resistivity_times_mean_free_path_1e-16_ohm_m2": 27.4, "lowest_plasma_frequency_eV": 1.79, "highest_plasma_frequency_eV": 3.54, "resistivity_times_mean_free_path_along_best_axis_1e-16_ohm_m2": 21.7, "resistivity_times_mean_free_path_along_worst_axis_1e-16_ohm_m2": 58.4}, "structure": {"cell": {"a": 3.913, "c": 26.396}, "sites": [["Y", "4e", 0, 0, 0.1785], ["Y", "4f", "1/3", "2/3", 0.0637], ["Se", "2c", "1/3", "2/3", 0.25], ["S", "2a", 0, 0, 0], ["S", "4f", "1/3", "2/3", 0.6211]], "relaxed_in": "r²SCAN", "starting_structure": "a calculated one from the Alexandria database"}, "ground_state": {"method": "r²SCAN", "program": "dft", "energy_above_hull_meV_per_atom": 0, "magnetic_order": "none"}, "notes_on_the_results": {"notes": ["The plasma frequency is 3.54 eV in the ab plane and 1.79 along c, with a root mean square of 3.07. On their own k-mesh, these sums have 0.37 states per eV and atom at the Fermi level.", "The resistivity times λ is 21.7 × 10⁻¹⁶ Ω m² in the ab plane and 58.4 along c, with a harmonic mean of 27.4."]}, "run_times": {"this_property": ["r²SCAN single point with band energies, 9 runs (16 atoms, 200 k-points): from 10 s (bands at 38 k-points) to 56 s (bands at 832 k-points) on 16 vCPUs (AMD EPYC), summing to 4.0 min.", "BoltzTraP2, band interpolation and Boltzmann transport, 5 runs (16 atoms, 12 bands): from 3 s (66 irreducible k-points) to 11 s (832 irreducible k-points) on 4 vCPUs (Intel Xeon), summing to 27 s.", "Together these used 65 vCPU-minutes."]}}